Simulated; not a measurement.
{"formula": "Y2ScZn2", "space_group": "Immm", "property": "relaxed structure and formation energy", "method": {"name": "r²SCAN", "program": "dft", "known_error": "On alloys and other crystals with few anions or none in our tests, it missed measured formation enthalpies by 0.05 eV per atom and volumes by 1.5% on average. Its competing phases and elements may have used any of our builds. Put on one zero, their energies agreed within 0.13 meV per atom in nine of ten, but about one magnetic run in fifty ended in another state."}, "notes": ["DFT took every step of the relaxation. No distortion of lower symmetry was looked for, except any that an order of spins or orbitals brings, so the crystal may be unstable against one.", "The hull is built from a list of measured and predicted phases of these elements, in the same method. Most of those were relaxed by a learned potential and then loosely by DFT, which in a few left the potential's cell as it was.", "In our tests the cohesive energies of 22 transition metals missed by 0.4 eV per atom on average, and a compound carries its elements' errors in proportion.", "The states at the Fermi level are averaged over about 0.1 eV.", "The formation energy is relative to hcp Y (ferromagnetic in r²SCAN, unlike the real metal; the moments lower that metal by about 40 meV per Y atom), hcp Sc (ferromagnetic in r²SCAN, unlike the real metal; the moments lower that metal by about 40 meV per Sc atom) and hcp Zn.", "Our list of phases has no other structure of this formula, so none was compared.", "r²SCAN can give a metal moments that are too large, or that the real one lacks, and can choose the wrong order."], "structure": {"cell": {"a": 3.841, "b": 6.516, "c": 9.654}, "sites": [["Y", "4i", 0, 0, 0.2943], ["Sc", "2b", 0, 0.5, 0.5], ["Zn", "4g", 0, 0.3006, 0]], "relaxed_in": "r²SCAN", "before_relaxation": {"source": "a calculated one from the Alexandria database", "space_group": "Immm", "cell": {"a": 3.811, "b": 6.577, "c": 9.628}, "sites": [["Y", "4i", 0, 0, 0.2875], ["Sc", "2b", 0, 0.5, 0.5], ["Zn", "4g", 0, 0.3031, 0]]}}, "values": {"formation_energy_eV_per_atom": -0.25, "energy_above_hull_meV_per_atom": 77, "cohesive_energy_eV_per_atom": 3.29, "band_gap_eV": 0.0, "states_at_fermi_level_per_eV_per_atom": 0.94, "unenhanced_sommerfeld_coefficient_mJ_per_K2_per_mol_of_atoms": 2.23, "density_g_per_cm3": 4.86, "volume_Å3_per_atom": 24.16, "magnetic_order": "ferromagnetic", "kind_of_order_is_decided_in_this_method": true, "net_moment_μB_per_formula_unit": 1.17, "dimensions_of_bonding": 3, "is_polar": false, "nearest_neighbours_Å": {"Zn–Zn": 2.6, "Sc–Zn": 2.74, "Y–Zn": 3.05}, "neighbours": {"Y": "6 Zn (4 at 3.05 and 2 at 3.45 Å), 4 Sc (2 at 3.43 and 2 at 3.82 Å) and 7 Y (2 at 3.84, 4 at 3.88 and 1 at 3.97 Å)", "Sc": "4 Zn at 2.74 Å and 4 Y at 3.43 Å", "Zn": "1 Zn at 2.60 Å, 2 Sc at 2.74 Å and 6 Y (4 at 3.05 and 2 at 3.45 Å)"}, "shortest_distances_of_other_pairs_Å": {"Sc–Sc": 3.84}, "lowest_mixture_of_other_formulas": [{"formula": "Y2Zn", "space_group": "Pnma", "share_of_atoms": 0.6, "formation_energy_eV_per_atom": -0.273, "structure_is_from": "OQMD"}, {"formula": "ScZn", "space_group": "Pm-3m", "share_of_atoms": 0.4, "formation_energy_eV_per_atom": -0.407, "structure_is_from": "the Materials Project"}], "energy_above_that_mixture_meV_per_atom": 77}, "run_times": {"relaxation_and_ground_state": ["The learned potential PET-MAD, first guess at the structure, which DFT may not use (5 atoms): 14 s on 4 vCPUs (AMD EPYC).", "r²SCAN single point, 15 runs: from 8 s (5 atoms, 360 k-points, light settings) to 58 s (10 atoms, 180 k-points, spin-polarised, light settings) on 4 vCPUs (Intel Xeon), summing to 5.6 min.", "r²SCAN single point, 11 runs (spin-polarised): from 12 s (10 atoms, 288 k-points, light settings) to 48 s (10 atoms, 384 k-points) on 16 vCPUs (Intel Xeon), summing to 4.8 min.", "r²SCAN relaxation, 8 runs: from 11 s (5 atoms, 756 k-points, 5 steps) to 42 s (10 atoms, 180 k-points, spin-polarised, 5 steps) on 16 vCPUs (Intel Xeon), summing to 3.2 min.", "r²SCAN relaxation (5 atoms, 135 k-points, spin-polarised, 4 steps): 32 s on 4 vCPUs (Intel Xeon).", "r²SCAN single point with band energies (5 atoms, 720 k-points, bands at 300 k-points, spin-polarised): 24 s on 16 vCPUs (Intel Xeon).", "Together these used 2.7 vCPU-hours."]}}